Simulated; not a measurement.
{"formula": "CeCd2MnO6", "space_group": "P2_1/c", "property": "band gap", "method": {"name": "HSE06, without phonons or spin–orbit coupling", "program": "dft", "known_error": "In our tests on 44 magnetic insulators of 3d metals, HSE06 missed the measured gap, mostly an edge of absorption, by 0.7 eV on average, and was usually too wide."}, "notes": ["Excitations within a partly filled d shell can absorb light far below this gap.", "Coordinates of k are in the reciprocal axes of the conventional cell.", "The remaining notes are on the crystal's structure and ground state.", "r²SCAN+U can choose the wrong magnetic order, or give one to a crystal that really has none."], "values": {"band_gap_eV": 3.32, "gap_type": "direct", "valence_top_at": "zone-boundary point k = (0.5, 0, 0)", "conduction_bottom_at": "zone-boundary point k = (0.5, 0, 0)", "least_direct_gap_eV": 3.32, "sizes_of_the_largest_moments_within_atomic_spheres_μB": {"Mn": 2.67}}, "structure": {"cell": {"a": 5.466, "b": 5.627, "c": 9.611, "beta": 124.18}, "sites": [["Ce", "2a", 0, 0, 0], ["Cd", "4e", 0.2581, 0.0446, 0.7472], ["Mn", "2d", 0.5, 0, 0.5], ["O", "4e", 0.1625, 0.059, 0.2739], ["O", "4e", 0.2659, 0.6777, 0.052], ["O", "4e", 0.3984, 0.2172, 0.0682]], "relaxed_in": "r²SCAN+U (U = 1 eV on Ce and 1.7 eV on Mn)", "starting_structure": "a calculated one from the Alexandria database"}, "ground_state": {"method": "r²SCAN+U", "program": "dft", "energy_above_hull_meV_per_atom": 108, "band_gap_eV": 2.13, "magnetic_order": "antiferromagnetic"}, "run_times": {"this_property": ["HSE06 single point with band energies (20 atoms, 36 k-points, bands at 9 k-points, spin-polarised): 12 min on 16 vCPUs (Intel Xeon)."]}}